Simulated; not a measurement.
{"pair": "F–Zr", "atomic_numbers": [9, 40], "series": ["Short-range repulsion between F and another atom", "Short-range repulsion between Zr and another atom"], "about": "The energy of two neutral atoms as they're pushed together, over that of the separate atoms in the same method. It sets how an ion scatters and slows in plasma etching, sputtering and implantation. Each value is that of the lowest electronic state found with the nuclei at rest. A real collision can be too fast to stay in that state, and can eject electrons, and in a solid the neighbours change the last few eV.", "method": "All-electron calculations in PySCF, spin-unrestricted, with scalar relativity (spin-free X2C), Gaussian nuclei, density fitting and no spin–orbit coupling. The basis is Dyall's uncontracted all-electron triple-zeta one, to which we added even-tempered diffuse functions, and d and f functions in its gaps. It has no counterpoise correction. Of the functionals, r²SCAN is the main one, and only ωB97M-V has a term for dispersion.", "search": "At each distance r²SCAN searched the spins and the numbers of filled σ, π, δ and φ orbitals, in the like double-zeta basis, with real orbitals and the symmetry C2v. It moved one electron at a time, tried the neighbouring distances' configurations and orbitals, and tried opposite spins on the two atoms. The other methods ranked up to twelve of its configurations within 2 eV of its lowest, in that basis. Its own lowest few and each of theirs were then run in the triple-zeta basis, where each method gives its lowest. They all start from r²SCAN's orbitals, so they can miss a state that it puts higher or lacks, as where Hartree–Fock would part the two spins further, or slide into another of the same symmetry. No solution's stability was tested, so one may be a saddle point, and too high. For each free atom, up to eight within 2 eV were run in every method. A d-block atom was also run from every high-spin filling of its s and d orbitals, and of their hybrids. Under about 100 eV, Hartree–Fock then made a like search of its own for the pair, and gives the lower of its two results. MP2 and CCSD(T) weren't run on that search's states.", "correlated_methods": "CCSD(T) is unrestricted MP2 in the triple-zeta basis, plus the difference between CCSD(T) and MP2 in the double-zeta one, without its highest empty orbitals. For the pair it's the lowest over the configurations that are lowest in r²SCAN, ωB97M-V or MP2. A run with an amplitude over 0.6 has broken down, and isn't counted, for the pair or for an atom. CCSD(T) also needs the same Hartree–Fock determinant in both bases. So under 100 eV it isn't given where a jump in the difference between their MP2 correlation energies suggests otherwise, as at about 0.2% of points. MP2 and CCSD(T) correlate the outer 29 of the 49 electrons, and are given only at distances where a gap still lies between those and the rest. In MP2 tests of four heavy pairs that freeze shallow shells, that raised the repulsion by up to 4% at 20 to 110 eV, and by up to 16% at a few eV.", "formulas": "ZBL, Kr–C and Molière aren't calculations of this pair. They're the general screened Coulomb formulas that simulators of sputtering and implantation use, with the last two on Firsov's screening length, as in SDTrimSP's manual (Mutzke et al., report IPP 2019-02).", "numerical_checks": "A sample of 89 pairs was searched again, about twice as widely. Atoms with open d shells are the hardest to search, and there is one such atom in 39 of those pairs, and two in 14. Of the sample's 1845 distances, the second search was over 0.05 eV lower at 5 (at worst by 0.08 eV, for Mg–La at 2.2 Å, or 4% of its energy of 2.11 eV), and the first at 4 (at worst by 0.12 eV, for Br–Zr at 2 Å, or 7.1% of its energy of -1.67 eV). At 24 test geometries of 12 pairs, a much finer grid, exact integrals on the same density, and dropping fewer nearly dependent functions each moved r²SCAN's repulsion by at most 0.004 eV, and at most 0.7%.", "lab_check": "This sort of pair hasn't been checked against measurements, which we have only for pairs of noble gases. Pairs of noble gases missed our check against 26 curves of 14 pairs, which were fitted to the scattering of fast beams between 1954 and 1974, and mostly come from one review (Leonas, Sov. Phys. Usp. 15, 266 (1973)). At the middles of those curves, from 0.4 to 78 eV, r²SCAN's closest approach is off by a mean 5.4% (the mark was 5%, the signed mean is +3.7% and the worst 13%), CCSD(T)'s by 5.4% and the ZBL formula's by 9.7%. In its changes between pairs, of a mean 0.61 Å, r²SCAN is off by 21% (the mark was a third), with the right sign in 219 of the 222 over 0.1 Å.", "doubts": ["CCSD(T) puts the free Zr atom's configuration that is lowest in r²SCAN 0.7 eV over another. So the two methods' curves end in unlike atoms, and r²SCAN's last few eV are less sure, as are the formulas' errors against them."], "free_atoms_in_r²SCAN": {"F": {"spin": 1, "highest_filled_level_eV": -10.77}, "Zr": {"spin": 4, "highest_filled_level_eV": -3.19, "spin_in_other_methods": {"LDA": 2, "ωB97M-V": 2, "Hartree–Fock": 2, "MP2": 2, "CCSD(T)": 2}}}, "energies_eV": [{"distance_Å": 0.15, "r²SCAN": 11792.1, "LDA": 11779.1, "PBE0": 11789.0, "ωB97M-V": 11792.3, "Hartree–Fock": 11796.2, "ZBL": 11924.2, "Kr–C": 11847.7, "Molière": 11369.6}, {"distance_Å": 0.2, "r²SCAN": 6926.7, "LDA": 6913.7, "PBE0": 6925.1, "ωB97M-V": 6927.9, "Hartree–Fock": 6937.9, "ZBL": 6843.3, "Kr–C": 6839.9, "Molière": 6617.5}, {"distance_Å": 0.25, "r²SCAN": 4357.7, "LDA": 4347.3, "PBE0": 4356.5, "ωB97M-V": 4358.9, "Hartree–Fock": 4367.0, "ZBL": 4265.8, "Kr–C": 4307.4, "Molière": 4239.4}, {"distance_Å": 0.3, "r²SCAN": 2852.2, "LDA": 2843.3, "PBE0": 2850.9, "ωB97M-V": 2852.7, "Hartree–Fock": 2858.8, "MP2": 2853.6, "CCSD(T)": 2854.6, "ZBL": 2811.2, "Kr–C": 2869.3, "Molière": 2898.1}, {"distance_Å": 0.35, "r²SCAN": 1939.0, "LDA": 1931.1, "PBE0": 1937.8, "ωB97M-V": 1939.4, "Hartree–Fock": 1944.3, "MP2": 1939.6, "CCSD(T)": 1940.4, "ZBL": 1930.4, "Kr–C": 1988.6, "Molière": 2074.2}, {"distance_Å": 0.4, "r²SCAN": 1367.7, "LDA": 1360.6, "PBE0": 1366.6, "ωB97M-V": 1368.1, "Hartree–Fock": 1372.4, "MP2": 1368.0, "CCSD(T)": 1368.9, "ZBL": 1368.9, "Kr–C": 1420.0, "Molière": 1534.5}, {"distance_Å": 0.45, "r²SCAN": 996.8, "LDA": 990.3, "PBE0": 995.9, "ωB97M-V": 997.3, "Hartree–Fock": 1001.5, "MP2": 997.1, "CCSD(T)": 998.0, "ZBL": 996.2, "Kr–C": 1038.3, "Molière": 1163.3}, {"distance_Å": 0.5, "r²SCAN": 744.3, "LDA": 738.4, "PBE0": 743.5, "ωB97M-V": 744.8, "Hartree–Fock": 749.0, "MP2": 744.6, "CCSD(T)": 745.4, "ZBL": 740.6, "Kr–C": 774.2, "Molière": 898.1}, {"distance_Å": 0.6, "r²SCAN": 424.2, "LDA": 419.5, "PBE0": 423.6, "ωB97M-V": 424.7, "Hartree–Fock": 428.5, "MP2": 424.2, "CCSD(T)": 425.0, "ZBL": 430.7, "Kr–C": 451.2, "Molière": 556.5}, {"distance_Å": 0.7, "r²SCAN": 239.7, "LDA": 235.9, "PBE0": 238.9, "ωB97M-V": 240.0, "Hartree–Fock": 242.0, "MP2": 239.3, "CCSD(T)": 239.9, "ZBL": 263.8, "Kr–C": 276.4, "Molière": 357.3}, {"distance_Å": 0.8, "r²SCAN": 135.7, "LDA": 132.6, "PBE0": 135.1, "ωB97M-V": 136.0, "Hartree–Fock": 137.7, "MP2": 135.4, "CCSD(T)": 136.1, "ZBL": 167.9, "Kr–C": 175.9, "Molière": 234.8}, {"distance_Å": 0.9, "r²SCAN": 78.29, "LDA": 75.57, "PBE0": 77.74, "ωB97M-V": 78.5, "Hartree–Fock": 80.17, "MP2": 78.07, "CCSD(T)": 78.69, "ZBL": 110.1, "Kr–C": 115.3, "Molière": 157.0}, {"distance_Å": 1.0, "r²SCAN": 45.61, "LDA": 43.15, "PBE0": 45.14, "ωB97M-V": 45.83, "Hartree–Fock": 47.58, "MP2": 45.5, "CCSD(T)": 46.11, "ZBL": 73.88, "Kr–C": 77.4, "Molière": 106.4}, {"distance_Å": 1.1, "r²SCAN": 26.07, "LDA": 23.77, "PBE0": 25.68, "ωB97M-V": 26.12, "Hartree–Fock": 28.21, "MP2": 25.87, "CCSD(T)": 26.29, "ZBL": 50.6, "Kr–C": 52.9, "Molière": 72.81}, {"distance_Å": 1.2, "r²SCAN": 13.72, "LDA": 11.43, "PBE0": 13.36, "ωB97M-V": 13.54, "Hartree–Fock": 15.94, "MP2": 13.24, "CCSD(T)": 13.72, "ZBL": 35.26, "Kr–C": 36.68, "Molière": 50.25}, {"distance_Å": 1.3, "r²SCAN": 5.653, "LDA": 3.378, "PBE0": 5.267, "ωB97M-V": 5.391, "Hartree–Fock": 7.855, "MP2": 5.045, "CCSD(T)": 5.536, "ZBL": 24.95, "Kr–C": 25.73, "Molière": 34.93}, {"distance_Å": 1.4, "r²SCAN": 0.415, "LDA": -1.734, "PBE0": 0.087, "ωB97M-V": 0.151, "Hartree–Fock": 2.578, "MP2": -0.214, "CCSD(T)": 0.251, "ZBL": 17.9, "Kr–C": 18.22, "Molière": 24.42}, {"distance_Å": 1.5, "r²SCAN": -2.834, "LDA": -4.847, "PBE0": -3.108, "ωB97M-V": -3.102, "Hartree–Fock": -0.766, "MP2": -3.444, "CCSD(T)": -3.044, "ZBL": 13.01, "Kr–C": 12.99, "Molière": 17.16}, {"distance_Å": 1.6, "r²SCAN": -4.79, "LDA": -6.607, "PBE0": -4.952, "ωB97M-V": -4.999, "Hartree–Fock": -2.773, "MP2": -5.284, "CCSD(T)": -4.972, "ZBL": 9.569, "Kr–C": 9.324, "Molière": 12.12}], "closest_approach": {"about": "The turning point of a head-on collision with that energy in the centre-of-mass frame, by interpolating each method's energies.", "values": [{"energy_eV": 1, "distance_Å": {"r²SCAN": 1.386, "LDA": 1.341, "PBE0": 1.378, "ωB97M-V": 1.38, "Hartree–Fock": 1.441, "MP2": 1.372, "CCSD(T)": 1.383, "ZBL": 2.457, "Kr–C": 2.306, "Molière": 2.345}, "formulas'_errors_in_%_of_r²SCAN's_distance": {"ZBL": 77.2, "Kr–C": 66.4, "Molière": 69.2}, "of_the_methods_but_Hartree–Fock": {"spread_in_%_of_r²SCAN's_distance": 3.3, "against_ZBL": "all stop the atoms closer together"}}, {"energy_eV": 3, "distance_Å": {"r²SCAN": 1.345, "LDA": 1.306, "PBE0": 1.338, "ωB97M-V": 1.34, "Hartree–Fock": 1.39, "MP2": 1.334, "CCSD(T)": 1.342, "ZBL": 2.013, "Kr–C": 1.953, "Molière": 2.011}, "formulas'_errors_in_%_of_r²SCAN's_distance": {"ZBL": 49.7, "Kr–C": 45.2, "Molière": 49.6}, "of_the_methods_but_Hartree–Fock": {"spread_in_%_of_r²SCAN's_distance": 2.9, "against_ZBL": "all stop the atoms closer together"}}, {"energy_eV": 10, "distance_Å": {"r²SCAN": 1.241, "LDA": 1.215, "PBE0": 1.236, "ωB97M-V": 1.238, "Hartree–Fock": 1.269, "MP2": 1.235, "CCSD(T)": 1.24, "ZBL": 1.585, "Kr–C": 1.579, "Molière": 1.656}, "formulas'_errors_in_%_of_r²SCAN's_distance": {"ZBL": 27.8, "Kr–C": 27.2, "Molière": 33.4}, "of_the_methods_but_Hartree–Fock": {"spread_in_%_of_r²SCAN's_distance": 2.1, "against_ZBL": "all stop the atoms closer together"}}, {"energy_eV": 30, "distance_Å": {"r²SCAN": 1.076, "LDA": 1.062, "PBE0": 1.073, "ωB97M-V": 1.076, "Hartree–Fock": 1.089, "MP2": 1.075, "CCSD(T)": 1.077, "ZBL": 1.246, "Kr–C": 1.256, "Molière": 1.342}, "formulas'_errors_in_%_of_r²SCAN's_distance": {"ZBL": 15.8, "Kr–C": 16.8, "Molière": 24.8}, "of_the_methods_but_Hartree–Fock": {"spread_in_%_of_r²SCAN's_distance": 1.4, "against_ZBL": "all stop the atoms closer together"}}, {"energy_eV": 100, "distance_Å": {"r²SCAN": 0.855, "LDA": 0.85, "PBE0": 0.854, "ωB97M-V": 0.856, "Hartree–Fock": 0.859, "MP2": 0.855, "CCSD(T)": 0.856, "ZBL": 0.924, "Kr–C": 0.935, "Molière": 1.016}, "formulas'_errors_in_%_of_r²SCAN's_distance": {"ZBL": 8.0, "Kr–C": 9.4, "Molière": 18.8}, "of_the_methods_but_Hartree–Fock": {"spread_in_%_of_r²SCAN's_distance": 0.7, "against_ZBL": "all stop the atoms closer together"}}, {"energy_eV": 300, "distance_Å": {"r²SCAN": 0.661, "LDA": 0.658, "PBE0": 0.66, "ωB97M-V": 0.661, "Hartree–Fock": 0.662, "MP2": 0.66, "CCSD(T)": 0.661, "ZBL": 0.673, "Kr–C": 0.683, "Molière": 0.741}, "formulas'_errors_in_%_of_r²SCAN's_distance": {"ZBL": 1.9, "Kr–C": 3.3, "Molière": 12.2}, "of_the_methods_but_Hartree–Fock": {"spread_in_%_of_r²SCAN's_distance": 0.4, "against_ZBL": "all stop the atoms closer together"}}, {"energy_eV": 1000, "distance_Å": {"r²SCAN": 0.4495, "LDA": 0.4484, "PBE0": 0.4493, "ωB97M-V": 0.4495, "Hartree–Fock": 0.4502, "MP2": 0.4495, "CCSD(T)": 0.4497, "ZBL": 0.4494, "Kr–C": 0.4562, "Molière": 0.4789}, "formulas'_errors_in_%_of_r²SCAN's_distance": {"ZBL": 0.0, "Kr–C": 1.5, "Molière": 6.5}, "of_the_methods_but_Hartree–Fock": {"spread_in_%_of_r²SCAN's_distance": 0.3, "against_ZBL": "they disagree on the sign"}}, {"energy_eV": 3000, "distance_Å": {"r²SCAN": 0.2938, "LDA": 0.2934, "PBE0": 0.2937, "ωB97M-V": 0.2938, "Hartree–Fock": 0.294, "ZBL": 0.2918, "Kr–C": 0.2942, "Molière": 0.2952}, "formulas'_errors_in_%_of_r²SCAN's_distance": {"ZBL": -0.7, "Kr–C": 0.2, "Molière": 0.5}, "of_the_methods_but_Hartree–Fock": {"spread_in_%_of_r²SCAN's_distance": 0.1, "against_ZBL": "all stop the atoms farther apart"}}]}, "momentum_transfer_cross_section": {"about": "The classical scattering integral of 1 − cos θ over the impact area, at that energy in the centre-of-mass frame, by our own quadrature. A calculated curve counts only where it's positive, so the pair's attraction is left out. The nuclear stopping is the energy that the moving atom loses to one at rest, integrated over the impact area, and so is that area times half its loss in a head-on collision. It's for the elements' mean masses, and leaves out electronic stopping.", "values": [{"energy_eV": 100, "area_Å²": {"r²SCAN": 2.7, "LDA": 2.66, "PBE0": 2.69, "ωB97M-V": 2.7, "Hartree–Fock": 2.73, "MP2": 2.7, "CCSD(T)": 2.71, "ZBL": 3.24, "Kr–C": 3.32, "Molière": 3.88}, "formulas'_errors_in_%_of_r²SCAN's_area": {"ZBL": 20.0, "Kr–C": 23.1, "Molière": 43.9}, "nuclear_stopping": {"F on Zr": {"energy_in_the_laboratory_eV": 121, "eV_Å²": {"r²SCAN": 93.1, "ZBL": 112.0}}, "Zr on F": {"energy_in_the_laboratory_eV": 580, "eV_Å²": {"r²SCAN": 447.0, "ZBL": 536.0}}}}, {"energy_eV": 300, "area_Å²": {"r²SCAN": 1.66, "LDA": 1.65, "PBE0": 1.66, "ωB97M-V": 1.66, "Hartree–Fock": 1.66, "MP2": 1.66, "CCSD(T)": 1.66, "ZBL": 1.79, "Kr–C": 1.84, "Molière": 2.18}, "formulas'_errors_in_%_of_r²SCAN's_area": {"ZBL": 7.6, "Kr–C": 10.8, "Molière": 31.5}, "nuclear_stopping": {"F on Zr": {"energy_in_the_laboratory_eV": 362, "eV_Å²": {"r²SCAN": 172.0, "ZBL": 185.0}}, "Zr on F": {"energy_in_the_laboratory_eV": 1741, "eV_Å²": {"r²SCAN": 824.0, "ZBL": 887.0}}}}, {"energy_eV": 1000, "area_Å²": {"r²SCAN": 0.841, "LDA": 0.837, "PBE0": 0.84, "ωB97M-V": 0.842, "Hartree–Fock": 0.844, "MP2": 0.841, "CCSD(T)": 0.842, "ZBL": 0.837, "Kr–C": 0.864, "Molière": 0.988}, "formulas'_errors_in_%_of_r²SCAN's_area": {"ZBL": -0.4, "Kr–C": 2.7, "Molière": 17.5}, "nuclear_stopping": {"F on Zr": {"energy_in_the_laboratory_eV": 1208, "eV_Å²": {"r²SCAN": 290.0, "ZBL": 289.0}}, "Zr on F": {"energy_in_the_laboratory_eV": 5802, "eV_Å²": {"r²SCAN": 1390.0, "ZBL": 1390.0}}}}, {"energy_eV": 3000, "area_Å²": {"r²SCAN": 0.379, "LDA": 0.378, "PBE0": 0.379, "ωB97M-V": 0.379, "Hartree–Fock": 0.38, "ZBL": 0.375, "Kr–C": 0.385, "Molière": 0.406}, "formulas'_errors_in_%_of_r²SCAN's_area": {"ZBL": -1.0, "Kr–C": 1.5, "Molière": 7.1}, "nuclear_stopping": {"F on Zr": {"energy_in_the_laboratory_eV": 3625, "eV_Å²": {"r²SCAN": 392.0, "ZBL": 388.0}}, "Zr on F": {"energy_in_the_laboratory_eV": 17405, "eV_Å²": {"r²SCAN": 1880.0, "ZBL": 1860.0}}}}]}, "electronic_states": {"about": "In r²SCAN. The screening is the energy as a share of the bare nuclei's repulsion. The spin is the excess of electrons with one spin over those with the other, or 2S. Where S² is well over S(S + 1), the determinant mixes several spin states, and its spin needn't be the true ground state's. Other methods' spins are given where their lowest configuration's differs. A dipole is positive if the second atom's end is. The next configuration's energy is over the lowest's, and is given only where one that was run lies within 1 eV. It has to differ in its numbers of σ, π, δ or φ electrons, or of doubly filled orbitals.", "values": [{"distance_Å": 0.15, "screening": 0.341, "electrons": "21 σ, 20 π, 8 δ", "spin": 1, "S²": 0.75, "highest_filled_level_eV": -2.89, "dipole_D": -1.19, "next_configuration_eV": 0.65, "starts_tried": 6}, {"distance_Å": 0.2, "screening": 0.267, "electrons": "21 σ, 20 π, 8 δ", "spin": 1, "S²": 0.75, "highest_filled_level_eV": -5.07, "dipole_D": 0.09, "starts_tried": 8}, {"distance_Å": 0.25, "screening": 0.21, "electrons": "21 σ, 20 π, 8 δ", "spin": 1, "S²": 0.75, "highest_filled_level_eV": -4.23, "dipole_D": 0.41, "next_configuration_eV": 0.71, "starts_tried": 9}, {"distance_Å": 0.3, "screening": 0.165, "electrons": "22 σ, 20 π, 7 δ", "spin": 1, "S²": 0.75, "highest_filled_level_eV": -5.24, "dipole_D": 2.69, "next_configuration_eV": 0.25, "starts_tried": 7}, {"distance_Å": 0.35, "screening": 0.131, "electrons": "22 σ, 20 π, 7 δ", "spin": 1, "S²": 0.75, "highest_filled_level_eV": -5.28, "dipole_D": 3.03, "next_configuration_eV": 0.74, "starts_tried": 7}, {"distance_Å": 0.4, "screening": 0.106, "electrons": "22 σ, 20 π, 7 δ", "spin": 1, "S²": 0.75, "highest_filled_level_eV": -5.02, "dipole_D": 3.2, "next_configuration_eV": 0.67, "starts_tried": 7}, {"distance_Å": 0.45, "screening": 0.0865, "electrons": "22 σ, 20 π, 7 δ", "spin": 1, "S²": 0.76, "highest_filled_level_eV": -4.7, "dipole_D": 3.18, "next_configuration_eV": 0.52, "starts_tried": 9}, {"distance_Å": 0.5, "screening": 0.0718, "electrons": "22 σ, 20 π, 7 δ", "spin": 1, "S²": 0.76, "highest_filled_level_eV": -4.43, "dipole_D": 2.97, "next_configuration_eV": 0.6, "starts_tried": 13}, {"distance_Å": 0.6, "screening": 0.0491, "electrons": "22 σ, 20 π, 7 δ", "spin": 1, "S²": 0.77, "highest_filled_level_eV": -3.24, "dipole_D": 1.58, "starts_tried": 15}, {"distance_Å": 0.7, "screening": 0.0324, "electrons": "23 σ, 20 π, 6 δ", "spin": 3, "S²": 3.75, "highest_filled_level_eV": -2.86, "dipole_D": -2.0, "spin_in_other_methods": {"LDA": 1}, "next_configuration_eV": 0.01, "starts_tried": 18}, {"distance_Å": 0.8, "screening": 0.0209, "electrons": "23 σ, 20 π, 6 δ", "spin": 3, "S²": 3.75, "highest_filled_level_eV": -2.97, "dipole_D": -2.58, "next_configuration_eV": 0.76, "starts_tried": 20}, {"distance_Å": 0.9, "screening": 0.0136, "electrons": "23 σ, 20 π, 6 δ", "spin": 3, "S²": 3.75, "highest_filled_level_eV": -3.07, "dipole_D": -3.17, "next_configuration_eV": 0.8, "starts_tried": 17}, {"distance_Å": 1.0, "screening": 0.0088, "electrons": "23 σ, 20 π, 6 δ", "spin": 3, "S²": 3.75, "highest_filled_level_eV": -2.8, "dipole_D": -3.07, "next_configuration_eV": 0.75, "starts_tried": 20}, {"distance_Å": 1.1, "screening": 0.00553, "electrons": "23 σ, 20 π, 6 δ", "spin": 3, "S²": 3.75, "highest_filled_level_eV": -2.55, "dipole_D": -2.49, "spin_in_other_methods": {"ωB97M-V": 1, "MP2": 1, "CCSD(T)": 1}, "next_configuration_eV": 0.35, "starts_tried": 20}, {"distance_Å": 1.2, "screening": 0.00318, "electrons": "23 σ, 20 π, 6 δ", "spin": 3, "S²": 3.75, "highest_filled_level_eV": -2.45, "dipole_D": -1.7, "spin_in_other_methods": {"LDA": 1, "PBE0": 1, "ωB97M-V": 1, "Hartree–Fock": 1, "MP2": 1, "CCSD(T)": 1}, "next_configuration_eV": 0.09, "starts_tried": 20}, {"distance_Å": 1.3, "screening": 0.00142, "electrons": "24 σ, 20 π, 5 δ", "spin": 1, "S²": 0.77, "highest_filled_level_eV": -3.64, "dipole_D": -2.02, "next_configuration_eV": 0.02, "starts_tried": 21}, {"distance_Å": 1.4, "screening": 0.000112, "electrons": "24 σ, 20 π, 5 δ", "spin": 1, "S²": 0.77, "highest_filled_level_eV": -3.75, "dipole_D": -1.37, "next_configuration_eV": 0.04, "starts_tried": 21}, {"distance_Å": 1.5, "screening": -0.00082, "electrons": "23 σ, 20 π, 6 δ", "spin": 3, "S²": 3.75, "highest_filled_level_eV": -2.68, "dipole_D": 0.67, "spin_in_other_methods": {"LDA": 1, "PBE0": 1, "ωB97M-V": 1, "Hartree–Fock": 1, "MP2": 1, "CCSD(T)": 1}, "next_configuration_eV": 0.0, "starts_tried": 21}, {"distance_Å": 1.6, "screening": -0.00148, "electrons": "23 σ, 20 π, 6 δ", "spin": 3, "S²": 3.75, "highest_filled_level_eV": -2.85, "dipole_D": 1.38, "spin_in_other_methods": {"LDA": 1, "PBE0": 1, "ωB97M-V": 1, "Hartree–Fock": 1, "MP2": 1, "CCSD(T)": 1}, "next_configuration_eV": 0.07, "starts_tried": 21}]}, "convergence_with_the_basis": [{"distance_Å": 0.3, "r²SCAN_eV": {"double_zeta": 2866.3, "triple_zeta": 2852.2, "quadruple_zeta": 2850.9}, "triple_over_quadruple_in_%": 0.0}, {"distance_Å": 0.7, "r²SCAN_eV": {"double_zeta": 241.9, "triple_zeta": 239.7, "quadruple_zeta": 239.2}, "triple_over_quadruple_in_%": 0.2}, {"distance_Å": 1.1, "r²SCAN_eV": {"double_zeta": 26.42, "triple_zeta": 26.07, "quadruple_zeta": 25.97}, "triple_over_quadruple_in_%": 0.4}, {"distance_Å": 1.3, "r²SCAN_eV": {"double_zeta": 5.76, "triple_zeta": 5.653, "quadruple_zeta": 5.603}, "triple_over_quadruple_in_%": 0.9}], "against_VASP": {"about": "How close VASP's PAW files can come. These are other runs than those above: r²SCAN without spin and with Fermi smearing of 0.3 eV, for the pair and its atoms, so that both codes treat spin and occupations alike. The values are free energies. VASP had its PBE-made files, a cubic box of 11 Å and the stated cutoff. Its error is against PySCF with all electrons, and includes those of its frozen cores, its overlapping spheres, its cutoff and its box, and that of PySCF's basis. The box's reached 3.5% in tests with Cs, at 3 eV. VASP's error is given as a percentage only where the all-electron repulsion is over 3 eV. A null is a run that didn't converge or finish, as VASP's may not where its spheres overlap far.", "values": [{"distance_Å": 0.8, "all_electrons_eV": 134.6, "VASP_eV": {"F and Zr_sv at 400 eV": 133.6, "F_h_GW and Zr_sv_GW at 900 eV": 140.8}, "error_in_%": {"F and Zr_sv at 400 eV": -0.7, "F_h_GW and Zr_sv_GW at 900 eV": 4.6}}, {"distance_Å": 0.9, "all_electrons_eV": 77.32, "VASP_eV": {"F and Zr_sv at 400 eV": 83.34, "F_h_GW and Zr_sv_GW at 900 eV": 79.66}, "error_in_%": {"F and Zr_sv at 400 eV": 7.8, "F_h_GW and Zr_sv_GW at 900 eV": 3.0}}, {"distance_Å": 1.0, "all_electrons_eV": 44.62, "VASP_eV": {"F and Zr_sv at 400 eV": 50.79, "F_h_GW and Zr_sv_GW at 900 eV": 45.49}, "error_in_%": {"F and Zr_sv at 400 eV": 13.8, "F_h_GW and Zr_sv_GW at 900 eV": 2.0}}, {"distance_Å": 1.1, "all_electrons_eV": 24.95, "VASP_eV": {"F and Zr_sv at 400 eV": 29.1, "F_h_GW and Zr_sv_GW at 900 eV": 25.27}, "error_in_%": {"F and Zr_sv at 400 eV": 16.6, "F_h_GW and Zr_sv_GW at 900 eV": 1.3}}, {"distance_Å": 1.2, "all_electrons_eV": 12.47, "VASP_eV": {"F and Zr_sv at 400 eV": 14.66, "F_h_GW and Zr_sv_GW at 900 eV": 12.57}, "error_in_%": {"F and Zr_sv at 400 eV": 17.5, "F_h_GW and Zr_sv_GW at 900 eV": 0.8}}, {"distance_Å": 1.3, "all_electrons_eV": 4.369, "VASP_eV": {"F and Zr_sv at 400 eV": 5.396, "F_h_GW and Zr_sv_GW at 900 eV": 4.38}, "error_in_%": {"F and Zr_sv at 400 eV": 23.5, "F_h_GW and Zr_sv_GW at 900 eV": 0.3}}, {"distance_Å": 1.4, "all_electrons_eV": -0.846, "VASP_eV": {"F and Zr_sv at 400 eV": -0.336, "F_h_GW and Zr_sv_GW at 900 eV": -0.866}}, {"distance_Å": 1.5, "all_electrons_eV": -4.08, "VASP_eV": {"F and Zr_sv at 400 eV": -3.794, "F_h_GW and Zr_sv_GW at 900 eV": -4.104}}, {"distance_Å": 1.6, "all_electrons_eV": -5.965, "VASP_eV": {"F and Zr_sv at 400 eV": -5.806, "F_h_GW and Zr_sv_GW at 900 eV": -5.98}}, {"distance_Å": 1.8, "all_electrons_eV": -7.351, "VASP_eV": {"F and Zr_sv at 400 eV": -7.317, "F_h_GW and Zr_sv_GW at 900 eV": -7.357}}, {"distance_Å": 2.0, "all_electrons_eV": -7.2, "VASP_eV": {"F and Zr_sv at 400 eV": -7.199, "F_h_GW and Zr_sv_GW at 900 eV": -7.199}}]}, "run_times": ["a free atom's levels in PySCF, in r²SCAN and then Hartree–Fock, to choose its frozen core, 2 runs (1 atoms): 3 to 7 s each on 16 vCPUs (AMD EPYC).", "all-electron runs of a free atom in PySCF: a search of its configurations in r²SCAN, and then LDA, PBE0, ωB97M-V, Hartree–Fock, MP2 and CCSD(T), 2 runs (1 atoms): 6 to 186 s each on 16 vCPUs (AMD EPYC, Intel Xeon).", "all-electron runs of the pair at each distance in PySCF: a search of its configurations in r²SCAN, and then LDA, PBE0, ωB97M-V, Hartree–Fock, MP2 and CCSD(T) (2 atoms): 1,796 s on 32 vCPUs (Intel Xeon).", "a search of the pair's configurations, in all-electron Hartree–Fock in PySCF (2 atoms): 402 s on 16 vCPUs (Intel Xeon).", "all-electron runs of a free atom in PySCF, from each high-spin filling of its s and d orbitals: r²SCAN, LDA, PBE0, ωB97M-V, Hartree–Fock, MP2 and CCSD(T) (1 atoms): 259 s on 16 vCPUs (AMD EPYC).", "all-electron r²SCAN single points without spin in PySCF, of the pair and its atoms (2 atoms): 59 s on 16 vCPUs (AMD EPYC)."]}